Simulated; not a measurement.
{"formula": "Sr2Cu2S3", "space_group": "C2/m", "property": "spin–orbit splittings at the band edges", "method": {"name": "r²SCAN with spin–orbit coupling", "program": "dft", "known_error": "In our tests on 11 semiconductors with no atom heavier than tellurium, r²SCAN's split-off energies were typically 5% under the measured ones (in Carrier and Wei, arXiv:cond-mat/0403409), while its gaps are usually too narrow, and its spin splittings have had only one test against measurement (Sakano et al., arXiv:1205.3005)."}, "notes": ["The bands, and so the gap, were made self-consistent with spin–orbit coupling, with no atom moved.", "The crystal has an inversion, which with time reversal keeps every level twofold, so no band's spins are split.", "Coordinates of k are in the reciprocal axes of the conventional cell.", "The remaining notes are on the crystal's structure and ground state.", "r²SCAN puts Cu's and Ag's filled d levels too high, so such a compound's gap is typically 0.6 to 1.1 eV too narrow, and can close."], "structure": {"cell": {"a": 11.849, "b": 3.948, "c": 7.168, "beta": 120.98}, "sites": [["Sr", "4i", 0.4339, 0, 0.6745], ["Cu", "4i", 0.2213, 0, 0.0891], ["S", "2a", 0, 0, 0], ["S", "4i", 0.1802, 0, 0.7075]], "relaxed_in": "r²SCAN", "starting_structure": "a calculated one from the Alexandria database"}, "values": {"r²SCAN_gap_without_the_coupling_eV": 1.6, "r²SCAN_gap_with_the_coupling_eV": 1.6, "valence_top_at": "zone-boundary point k = (1, 0, 0)", "conduction_bottom_at": "Γ", "valence_spin_splitting_meV": 0, "valence_spin_splitting_coefficient_α_eV_Å": 0, "conduction_spin_splitting_meV": 0, "conduction_spin_splitting_coefficient_α_eV_Å": 0}, "ground_state": {"method": "r²SCAN", "program": "dft", "energy_above_hull_meV_per_atom": 101, "magnetic_order": "none"}, "notes_on_the_results": {"notes": ["Without the coupling, neither edge is a threefold level that lies clear of the other bands, so no split-off energy is given.", "The remaining notes are on the crystal's structure and ground state.", "Another structure of this formula, one from Alexandria in space group C2/m too but 10% larger in volume, lies 36 meV per atom below the crystal."]}, "run_times": {"this_property": ["r²SCAN+SOC single point with band energies (7 atoms, 72 k-points, with a search for the band edges over many further k-points): 10 s on 16 vCPUs (Intel Xeon)."]}}